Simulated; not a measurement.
{"formula": "Y8Ge3SbTe4", "space_group": "R-3m", "property": "Bader charges", "method": {"name": "r²SCAN+rVV10, with Bader's analysis of the density", "program": "our DFT code", "known_error": "In our tests on over 100 crystals, our DFT code's and VASP's mean charges of an element differed by 0.01 e in the median, and by about 0.3 e at most, in perchlorates, where our DFT code's match a calculation with all the electrons."}, "notes": ["A Bader charge is not an oxidation state: in a salt it's usually smaller, and in an alloy it also counts how the atoms share the space.", "Our own script averages the atoms' charges, and gives any maximum of the density on a bond between two like atoms of a non-metal or metalloid to those atoms.", "Electrons between the atoms, as in an electride, count as an atom's unless the density has a maximum there.", "The values leave out spin–orbit coupling."], "structure": {"cell": {"a": 8.54, "c": 21.232}, "sites": [["Y", "6c", 0, 0, 0.2399], ["Y", "18h", 0.1608, 0.8392, 0.0921], ["Ge", "9d", 0.5, 0, 0.5], ["Sb", "3b", 0, 0, 0.5], ["Te", "3a", 0, 0, 0], ["Te", "9e", 0.5, 0, 0]], "relaxed_in": "r²SCAN+rVV10", "starting_structure": "a calculated one from the Alexandria database"}, "values": {"mean_charges_e": {"Y": 1.73, "Ge": -2.12, "Sb": -1.81, "Te": -1.42}, "mean_basin_volumes_Å3": {"Y": 16.7, "Ge": 36.2, "Sb": 40.2, "Te": 41.2}}, "ground_state": {"method": "r²SCAN+rVV10", "program": "our DFT code", "energy_above_hull_meV_per_atom": 0, "magnetic_order": "none"}, "run_times": {"this_property": ["Our DFT code, r²SCAN+rVV10 single point with Bader charges (16 atoms, 8×8×8 k-mesh): 28 s on 16 vCPUs (AMD EPYC)."]}}